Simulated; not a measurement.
{"formula": "ZrRhPd2", "space_group": "P4/mmm", "property": "optical response and colour of a metal", "method": {"name": "r²SCAN", "program": "dft", "known_error": "In our tests on 21 metals, its reflectance near 633 nm missed the measured one by 4 percentage points in the median, but by 19 to 28 in copper, TiN and AuAl₂, and in an earlier test by 38 in VN."}, "notes": ["The spectrum is that of independent particles, without local fields or spin–orbit coupling. The free electrons' damping isn't calculated, but taken as 0.1 eV. The transitions between bands are smeared by 0.1 eV, and their lifetimes, which would smooth peaks and dips, are left out.", "A reflectance is a flat surface's at normal incidence, and the colour is that of its mirror reflection in daylight. They and ε are means over polarisations. The film is free-standing and has that mean ε, and the sunlight is AM1.5G. The sphere is far smaller than the wavelength, and a value for a range is a mean over photon energy.", "The lowest plasmon is taken as the first energy at which ε₁ rises through zero with an ε₂ under 2, or under 5 if that zero is sharp. The strongest peak of energy loss can lie far higher. Over 8 eV ε₁ often grazes zero, so the plasmon can be many eV wide, and another zero could have counted. Its energy hasn't been tested against measurement."], "structure": {"cell": {"a": 3.934, "c": 4.058}, "sites": [["Zr", "1a", 0, 0, 0], ["Rh", "1c", 0.5, 0.5, 0], ["Pd", "2e", 0, 0.5, 0.5]], "relaxed_in": "r²SCAN", "starting_structure": "a calculated one from the Alexandria database"}, "values": {"unscreened_plasma_energy_of_free_electrons_eV": 4.42, "least_unscreened_plasma_energy_over_polarisations_eV": 4.16, "polarisation_of_plasmon_and_onset": "along c", "lowest_plasmon_eV": 9.33, "interband_onset_eV": null, "reflectance_percent": {"450 nm": 65, "550 nm": 60, "633 nm": 57, "650 nm": 56}, "permittivity_at_633_nm": {"ε1": 26, "ε2": 31}, "interband_ε2": {"0.5 eV": 17, "0.75 eV": 20, "1 eV": 17, "1.25 eV": 12, "1.5 eV": 14, "2 eV": 33, "3 eV": 26, "5 eV": 9.5}, "colour_CIELAB": {"L*": 82, "a*": 0, "b*": -4, "C*": 4}, "sunlight_absorbed_by_an_opaque_piece_percent": 44, "daylight_through_a_10_nm_film_percent": 10, "width_of_hyperbolic_range_eV": 0.0, "absorption_of_a_small_sphere_in_water_um2_per_um3": {"400 to 700 nm": 6.8, "700 to 1350 nm": 4.0}, "mean_interband_ε2_from_800_to_2500_nm": 16}, "ground_state": {"method": "r²SCAN", "program": "dft", "energy_above_hull_meV_per_atom": 28, "magnetic_order": "none"}, "notes_on_the_results": {"notes": ["The free electrons' plasma energy is 4.42 eV (4.2 across c and 4.9 along c). The plasmon is given for light polarised along c, where the crystal conducts best. That polarisation's ε₁ first rises through zero at 1.08 eV, but with an ε₂ of 15 that is too damped to count as a plasmon. The lowest zero that is sharp, or has little loss, is the plasmon at 9.33 eV.", "Up to 8 eV, the mean ε₂ of the transitions between bands has a local peak of 38 at 2.3 eV. For light polarised along c, the ε₂ of the transitions between bands is already over 1 at 0.3 eV, the lowest energy that is looked at, so no onset is given. A clear window, in which it stays under 1 just above the plasmon, is looked for only where the plasmon lies under 5 eV.", "At 633 nm, depending on the polarisation, it reflects 56% across c and 59% along c, a contrast of 3 points.", "Between 0.5 and 5 eV, a small sphere of it in water absorbs with its most prominent peak at 1.10 eV, where its cross-section for each volume is 6.2 μm² per μm³ and ε is 1.3 + 14i for the polarisation that absorbs most. By 5 eV that cross-section has risen further, to 51. The sphere's plasmon needs ε₁ near −3.5 and a small ε₂.", "From 0.83 eV to 1.08 eV, ε₁ is negative for one polarisation and positive for another, and that is the widest of several such stretches. But to count as hyperbolic it has to be larger in size than ε₂ in both, and no such range is 0.05 eV wide. Within that stretch it comes nearest at 1.02 eV, where ε is 4.5 + 19i across c and −4.1 + 17i along c."]}, "run_times": {"this_property": ["r²SCAN single point with independent-particle optics (4 atoms, 896 k-points, 448-point k-mesh for the optics, 73 bands, k·p interpolation between the k-points): 36 s on 4 vCPUs (AMD EPYC)."]}}